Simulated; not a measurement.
{"material": "CuZn on 6H-SiC(0001)", "family": "contacts to silicon carbide", "design": {"semiconductor": "6H-SiC", "face": "(0001)", "contact": "CuZn"}, "name": "CuZn on 6H-SiC(0001)", "semiconductor": "6H-SiC", "semiconductor_face": "(0001)", "contact": "CuZn", "contact_structure": "relaxed from COD 9008814", "contact_space_group": "Pm-3m", "spin": "none, so any magnetic order is left out", "terminating_element": null, "segregated_element": null, "method": "Periodic cells of alternating semiconductor and contact, each with two interfaces and its own orientation of the contact, which takes the strain. The learned potential PET-MAD chose each cell's endings and arrangement. Our DFT code then relaxed all but the semiconductor's middle in r²SCAN (PAW, 480 eV). A barrier joins r²SCAN's Fermi level to the bulk's HSE06 band edges through the electrostatic potential in that middle, with spin–orbit coupling in the valence edge. It is the named face's, and the interface energy is the mean of that face's and the opposite one's. The interface energy is against the bulk semiconductor and the strained contact, whose strain energy is the learned potential's, at the chemical potentials given, which are in the middle of any range that is left free, and against the pure element for any added atoms. That with no reservoir has each cell at the potentials that favour it least, of those that the two crystals allow. A relaxation has settled once its forces are under 0.12 eV/Å and the next step promises under 0.03 eV, or once they are under 0.35 eV/Å and two steps have gained under 0.03 eV.", "check_against_measurements": {"summary": "This method failed its comparison with measurements on such contacts. Against 8 published barriers of cleanly laid or reacted contacts on bare 6H-SiC, it was 0.39 eV off (root mean square), and 0.18 eV too high on average. Seven more, on oxygen-covered 3C-SiC, were 0.71 eV too low. Over all 15, the difference between two contacts was 0.51 eV off, which is worse than the 0.41 eV of predicting none, and had the right sign in only 12 of 23 pairs that differ by 0.2 eV or more. Most compounds, and interface energies, are unchecked. The calculated gaps are 0.11 to 0.14 eV under the measured ones in Hara's thesis (Kyoto University). So these values are this method's, and aren't known to be a real contact's.", "properties": {}}, "notes": ["with one cell, the barrier is that of the arrangement found, and another search could give a different one", "on this polar face the barrier is rough, as the potential's slope in the semiconductor's middle is followed in a straight line to the face", "every interface is clean and at 0 K; the search lets the outer 3 to 4 Å of each crystal mix, which for a reactive metal can take up most or all of the contact, as that may be only 11 Å thick", "the search is short and can miss the lowest arrangement, and the barriers have no image lowering or band bending", "the k-mesh is shifted to leave out the zone's centre, so states at a band's very edge aren't sampled; a negative barrier means that the Fermi level lies in the band, and its size is rough", "VASP supplied the band edges' small steps from the k-mesh to the true extrema, and the spin–orbit shift", "the search could add or remove outer atoms, so the element that meets the contact needn't be the one that usually ends this face"], "electron_barrier_eV": 1.22, "hole_barrier_eV": 1.69, "hse06_band_gap_eV": 2.91, "interface_energy_J_per_m2": 2.27, "interface_energy_with_no_reservoir_J_per_m2": 2.36, "values_are": "means over the cells", "cells_without_a_result": 0, "barrier_standard_error_eV": 0.27, "barrier_standard_error_is": "from the 0.27 eV by which such a contact's cells usually scatter", "chemical_potentials_against_the_elements_eV": {"Si": -0.36, "C": -0.36, "Cu": -0.11, "Zn": -0.11}, "cells": [{"contact_face": "(111)", "contact_strains_percent": [-1.4, -1.4], "area_angstrom2": 57.4, "formula": "C63Cu26Si63Zn32", "electron_barrier_eV": 1.22, "hole_barrier_eV": 1.69, "interface_energy_J_per_m2": 2.27, "rough_electron_barrier_at_the_opposite_face_eV": 2.32, "k_mesh": [4, 4, 1], "largest_force_eV_per_angstrom": 0.096, "relaxation_settled": true, "thickest_mixed_layer_angstrom": 0.0, "contact_atoms": 58, "contact_atoms_over_3.6_angstrom_from_the_semiconductors": 42, "structure_from_the_learned_potential": {"lattice_angstrom": [[-1.538, 7.993, 0.0], [-6.153, -5.329, 0.0], [-2.059, -5.735, 36.122]], "species": ["Cu", "Cu", "Cu", "Cu", "Zn", "Zn", "Zn", "Cu", "Cu", "Cu", "Zn", "Zn", "Zn", "Zn", "Zn", "C", "C", "C", "C", "C", "C", "C", "Si", "Si", "Si", "Si", "Si", "Si", "Si", "C", "C", "C", "C", "C", "C", "C", "Si", "Si", "Si", "Si", "Si", "Si", "Si", "C", "C", "C", "C", "C", "C", "C", "Si", "Si", "Si", "Si", "Si", "Si", "Si", "C", "C", "C", "C", "C", "C", "C", "Si", "Si", "Si", "Si", "Si", "Si", "Si", "C", "C", "C", "C", "C", "C", "C", "Si", "Si", "Si", "Si", "Si", "Si", "Si", "C", "C", "C", "C", "C", "C", "C", "Si", "Si", "Si", "Si", "Si", "Si", "Si", "C", "C", "C", "C", "C", "C", "C", "Si", "Si", "Si", "Si", "Si", "Si", "Si", "C", "C", "C", "C", "C", "C", "C", "Si", "Si", "Si", "Si", "Si", "Si", "Si", "C", "C", "C", "C", "C", "C", "C", "Si", "Si", "Si", "Si", "Si", "Si", "Si", "Cu", "Zn", "Zn", "Zn", "Zn", "Cu", "Cu", "Zn", "Zn", "Zn", "Zn", "Cu", "Cu", "Cu", "Cu", "Zn", "Zn", "Zn", "Zn", "Cu", "Cu", "Cu", "Cu", "Zn", "Zn", "Zn", "Zn", "Cu", "Cu", "Cu", "Cu", "Zn", "Zn", "Zn", "Zn", "Cu", "Cu", "Cu", "Cu", "Zn", "Zn", "Zn", "Zn"], "cartesian_positions_angstrom": [[-4.182, -1.062, -14.412], [-4.653, 2.856, -14.333], [-0.789, 1.862, -14.349], [-7.116, -0.435, -14.136], [-3.719, 5.152, -13.866], [-7.044, 2.166, -13.875], [-3.107, 1.097, -13.666], [-2.445, 3.421, -12.624], [-4.748, -3.919, -12.562], [-5.237, 0.48, -12.578], [-1.092, 0.876, -12.209], [-6.101, -1.856, -12.401], [-3.331, -1.378, -12.218], [-1.814, 5.912, -12.19], [-4.538, 2.639, -11.83], [-3.074, 3.517, -10.442], [-4.647, 0.907, -10.434], [-6.124, 3.567, -10.449], [-1.508, 0.865, -10.299], [-3.078, -1.741, -10.312], [-6.147, -1.782, -10.354], [-1.568, 6.202, -10.286], [-3.054, 1.746, -9.793], [-4.601, 4.47, -9.807], [-6.124, -3.549, -9.783], [-1.544, 4.41, -9.796], [-4.635, -0.868, -9.786], [-6.187, 1.776, -9.797], [-1.541, -0.891, -9.722], [-3.082, 1.768, -7.879], [-4.609, 4.44, -7.887], [-6.137, -3.557, -7.868], [-6.159, 1.783, -7.88], [-1.548, 4.422, -7.873], [-4.624, -0.873, -7.87], [-1.543, -0.89, -7.827], [-4.61, -2.659, -7.254], [-1.536, 2.654, -7.252], [-4.618, 2.664, -7.257], [-6.166, 0.0, -7.254], [-3.084, -0.001, -7.235], [-3.076, 5.321, -7.24], [-7.691, 2.666, -7.236], [-4.613, -2.662, -5.346], [-6.159, 0.001, -5.346], [-3.081, 0.002, -5.334], [-4.616, 2.665, -5.348], [0.001, 0.0, -5.335], [-1.539, 2.66, -5.346], [-3.078, 5.324, -5.337], [-6.152, -3.552, -4.727], [-1.539, 4.438, -4.727], [-4.619, -0.887, -4.727], [-6.153, 1.776, -4.726], [-1.539, -0.889, -4.726], [-3.078, 1.778, -4.726], [-4.617, 4.44, -4.726], [-6.153, -3.553, -2.831], [-1.538, 4.441, -2.831], [-4.615, -0.888, -2.831], [-6.153, 1.776, -2.831], [-1.538, -0.888, -2.831], [-3.077, 1.776, -2.831], [-4.615, 4.441, -2.831], [-1.538, 0.888, -2.204], [-3.077, 3.553, -2.204], [-6.153, -1.776, -2.204], [-1.538, 6.217, -2.204], [-3.077, -1.776, -2.204], [-4.615, 0.888, -2.204], [-6.153, 3.553, -2.204], [-1.538, 0.888, -0.317], [-3.077, 3.553, -0.317], [-6.153, -1.776, -0.317], [-1.538, 6.217, -0.317], [-3.077, -1.776, -0.317], [-4.615, 0.888, -0.317], [-6.153, 3.553, -0.317], [-4.615, -2.664, 0.314], [-6.153, 0.0, 0.314], [-3.077, 0.0, 0.314], [-4.615, 2.664, 0.314], [0.0, 0.0, 0.314], [-1.538, 2.664, 0.314], [-3.077, 5.329, 0.314], [-4.615, -2.664, 2.206], [-6.153, 0.0, 2.206], [-3.077, 0.0, 2.206], [-4.615, 2.664, 2.206], [0.0, 0.0, 2.206], [-1.538, 2.664, 2.206], [-3.077, 5.329, 2.206], [-1.538, 0.888, 2.831], [-3.077, 3.553, 2.831], [-6.153, -1.776, 2.831], [-1.538, 6.217, 2.831], [-3.077, -1.776, 2.831], [-4.615, 0.888, 2.831], [-6.153, 3.553, 2.831], [-1.542, 0.887, 4.721], [-3.073, 3.555, 4.721], [-6.155, -1.776, 4.721], [-1.536, 6.218, 4.724], [-3.078, -1.775, 4.721], [-4.614, 0.89, 4.721], [-6.152, 3.552, 4.722], [-6.156, -3.556, 5.342], [-1.536, 4.443, 5.353], [-4.619, -0.885, 5.344], [-6.15, 1.776, 5.352], [-1.539, -0.89, 5.348], [-3.077, 1.781, 5.351], [-4.612, 4.44, 5.343], [-4.61, 4.443, 7.23], [-6.158, -3.56, 7.227], [-4.625, -0.883, 7.233], [-1.539, -0.892, 7.24], [-3.077, 1.787, 7.248], [-6.145, 1.775, 7.248], [-1.534, 4.446, 7.25], [-4.617, -2.668, 7.829], [-3.083, 0.001, 7.853], [-7.684, 2.656, 7.865], [-1.529, 2.67, 7.873], [-3.077, 5.325, 7.878], [-4.618, 2.679, 7.883], [-6.156, 0.005, 7.894], [-4.627, -2.675, 9.693], [-3.093, -0.0, 9.736], [-7.674, 2.64, 9.754], [-1.52, 2.671, 9.77], [-3.082, 5.325, 9.783], [-4.615, 2.699, 9.795], [-6.162, 0.004, 9.817], [-6.136, -3.571, 10.375], [-1.541, -0.872, 10.374], [-4.6, -0.933, 10.376], [-3.071, 1.774, 10.371], [-4.646, 4.493, 10.438], [-6.121, 1.794, 10.488], [-1.566, 4.428, 10.492], [-4.003, -2.155, 12.482], [-5.936, -0.643, 12.524], [-5.536, -4.338, 12.595], [-1.813, -1.035, 12.68], [-2.875, 1.969, 12.658], [-5.456, 1.752, 12.967], [-2.122, 4.445, 13.041], [-4.548, 3.995, 13.725], [-3.822, -0.03, 14.096], [-0.704, 2.618, 14.105], [-1.402, 6.652, 14.114], [-2.211, -1.903, 14.896], [-5.233, -4.491, 15.007], [-3.106, 2.324, 14.936], [-6.121, -0.451, 14.954], [-1.525, 0.439, 15.449], [-4.555, -2.208, 15.568], [-2.194, 4.41, 15.821], [-5.3, 1.693, 15.806], [-4.571, 4.013, 16.37], [-1.516, 6.704, 16.584], [-3.728, -0.083, 16.704], [-0.634, 2.546, 16.64], [-2.194, -1.904, 17.478], [-5.194, -4.534, 17.511], [-3.038, 2.253, 17.37], [-6.119, -0.459, 17.383], [-5.213, 1.616, 18.45], [-2.167, 4.355, 18.446], [-4.546, -2.223, 18.162], [-1.48, 0.42, 18.034], [-4.544, 3.958, 19.048], [-1.469, 6.666, 19.101], [-3.64, -0.165, 19.351], [-0.613, 2.524, 19.189], [-6.091, -0.476, 19.828], [-2.996, 2.198, 19.826], [-5.189, -4.561, 20.006], [-2.062, -2.033, 20.058], [-5.239, 1.661, 21.003], [-2.063, 4.21, 21.014], [-4.509, -2.303, 20.723], [-1.389, 0.373, 20.638]]}, "structure_relaxed_in_r2scan": {"lattice_angstrom": [[-1.538, 7.993, 0.0], [-6.153, -5.329, 0.0], [-2.14, -5.664, 36.091]], "species": ["Cu", "Cu", "Cu", "Cu", "Zn", "Zn", "Zn", "Cu", "Cu", "Cu", "Zn", "Zn", "Zn", "Zn", "Zn", "C", "C", "C", "C", "C", "C", "C", "Si", "Si", "Si", "Si", "Si", "Si", "Si", "C", "C", "C", "C", "C", "C", "C", "Si", "Si", "Si", "Si", "Si", "Si", "Si", "C", "C", "C", "C", "C", "C", "C", "Si", "Si", "Si", "Si", "Si", "Si", "Si", "C", "C", "C", "C", "C", "C", "C", "Si", "Si", "Si", "Si", "Si", "Si", "Si", "C", "C", "C", "C", "C", "C", "C", "Si", "Si", "Si", "Si", "Si", "Si", "Si", "C", "C", "C", "C", "C", "C", "C", "Si", "Si", "Si", "Si", "Si", "Si", "Si", "C", "C", "C", "C", "C", "C", "C", "Si", "Si", "Si", "Si", "Si", "Si", "Si", "C", "C", "C", "C", "C", "C", "C", "Si", "Si", "Si", "Si", "Si", "Si", "Si", "C", "C", "C", "C", "C", "C", "C", "Si", "Si", "Si", "Si", "Si", "Si", "Si", "Cu", "Zn", "Zn", "Zn", "Zn", "Cu", "Cu", "Zn", "Zn", "Zn", "Zn", "Cu", "Cu", "Cu", "Cu", "Zn", "Zn", "Zn", "Zn", "Cu", "Cu", "Cu", "Cu", "Zn", "Zn", "Zn", "Zn", "Cu", "Cu", "Cu", "Cu", "Zn", "Zn", "Zn", "Zn", "Cu", "Cu", "Cu", "Cu", "Zn", "Zn", "Zn", "Zn"], "cartesian_positions_angstrom": [[-4.12, -1.119, -14.404], [-4.646, 2.829, -14.354], [-0.729, 1.794, -14.353], [-7.18, -0.393, -14.167], [-3.78, 5.126, -13.815], [-6.995, 2.182, -13.824], [-3.065, 1.075, -13.685], [-2.466, 3.415, -12.638], [-4.715, -3.847, -12.56], [-5.201, 0.483, -12.637], [-1.06, 0.863, -12.185], [-6.122, -1.815, -12.389], [-3.314, -1.287, -12.184], [-1.84, 5.898, -12.175], [-4.562, 2.632, -11.806], [-3.079, 3.519, -10.45], [-4.649, 0.904, -10.439], [-6.127, 3.57, -10.449], [-1.514, 0.866, -10.289], [-3.077, -1.74, -10.297], [-6.154, -1.782, -10.343], [-1.574, 6.207, -10.279], [-3.056, 1.75, -9.785], [-4.603, 4.472, -9.796], [-6.127, -3.551, -9.771], [-1.551, 4.414, -9.784], [-4.638, -0.868, -9.774], [-6.191, 1.777, -9.788], [-1.542, -0.888, -9.704], [-3.084, 1.77, -7.881], [-4.61, 4.442, -7.886], [-6.138, -3.556, -7.868], [-6.158, 1.786, -7.882], [-1.551, 4.425, -7.874], [-4.626, -0.871, -7.87], [-1.544, -0.888, -7.823], [-4.611, -2.656, -7.25], [-1.536, 2.655, -7.25], [-4.617, 2.667, -7.254], [-6.166, 0.002, -7.252], [-3.084, 0.001, -7.231], [-3.078, 5.324, -7.235], [-7.691, 2.666, -7.232], [-4.612, -2.661, -5.349], [-6.16, 0.002, -5.349], [-3.081, 0.003, -5.337], [-4.616, 2.665, -5.35], [0.002, 0.0, -5.338], [-1.539, 2.659, -5.348], [-3.079, 5.324, -5.339], [-6.152, -3.552, -4.724], [-1.541, 4.438, -4.724], [-4.618, -0.886, -4.724], [-6.154, 1.777, -4.723], [-1.54, -0.889, -4.723], [-3.079, 1.778, -4.723], [-4.616, 4.44, -4.723], [-6.153, -3.553, -2.831], [-1.538, 4.441, -2.831], [-4.615, -0.888, -2.831], [-6.153, 1.776, -2.831], [-1.538, -0.888, -2.831], [-3.077, 1.776, -2.831], [-4.615, 4.441, -2.831], [-1.538, 0.888, -2.204], [-3.077, 3.553, -2.204], [-6.153, -1.776, -2.204], [-1.538, 6.217, -2.204], [-3.077, -1.776, -2.204], [-4.615, 0.888, -2.204], [-6.153, 3.553, -2.204], [-1.538, 0.888, -0.317], [-3.077, 3.553, -0.317], [-6.153, -1.776, -0.317], [-1.538, 6.217, -0.317], [-3.077, -1.776, -0.317], [-4.615, 0.888, -0.317], [-6.153, 3.553, -0.317], [-4.615, -2.664, 0.314], [-6.153, 0.0, 0.314], [-3.077, 0.0, 0.314], [-4.615, 2.664, 0.314], [0.0, 0.0, 0.314], [-1.538, 2.664, 0.314], [-3.077, 5.329, 0.314], [-4.615, -2.664, 2.206], [-6.153, 0.0, 2.206], [-3.077, 0.0, 2.206], [-4.615, 2.664, 2.206], [0.0, 0.0, 2.206], [-1.538, 2.664, 2.206], [-3.077, 5.329, 2.206], [-1.538, 0.888, 2.831], [-3.077, 3.553, 2.831], [-6.153, -1.776, 2.831], [-1.538, 6.217, 2.831], [-3.077, -1.776, 2.831], [-4.615, 0.888, 2.831], [-6.153, 3.553, 2.831], [-1.54, 0.887, 4.726], [-3.072, 3.555, 4.726], [-6.154, -1.777, 4.725], [-1.535, 6.218, 4.73], [-3.077, -1.775, 4.726], [-4.611, 0.891, 4.725], [-6.15, 3.552, 4.726], [-6.154, -3.557, 5.34], [-1.534, 4.443, 5.352], [-4.618, -0.884, 5.342], [-6.147, 1.776, 5.351], [-1.537, -0.89, 5.348], [-3.074, 1.781, 5.351], [-4.608, 4.441, 5.343], [-4.604, 4.444, 7.236], [-6.152, -3.562, 7.23], [-4.62, -0.882, 7.236], [-1.536, -0.891, 7.248], [-3.072, 1.787, 7.256], [-6.14, 1.777, 7.253], [-1.53, 4.445, 7.256], [-4.612, -2.667, 7.823], [-3.081, 0.002, 7.859], [-7.68, 2.653, 7.864], [-1.52, 2.669, 7.875], [-3.07, 5.326, 7.884], [-4.613, 2.682, 7.889], [-6.152, 0.006, 7.89], [-4.62, -2.675, 9.695], [-3.088, 0.001, 9.756], [-7.666, 2.638, 9.764], [-1.507, 2.666, 9.785], [-3.068, 5.335, 9.806], [-4.603, 2.704, 9.817], [-6.151, 0.007, 9.829], [-6.124, -3.576, 10.363], [-1.534, -0.866, 10.384], [-4.594, -0.936, 10.371], [-3.059, 1.778, 10.372], [-4.634, 4.502, 10.427], [-6.112, 1.795, 10.5], [-1.551, 4.424, 10.498], [-3.936, -2.16, 12.493], [-5.919, -0.644, 12.519], [-5.512, -4.338, 12.572], [-1.822, -0.795, 12.71], [-2.87, 1.945, 12.667], [-5.483, 1.754, 12.985], [-2.119, 4.387, 13.0], [-4.542, 3.964, 13.739], [-3.84, -0.015, 14.1], [-0.69, 2.598, 14.092], [-1.427, 6.591, 14.08], [-2.228, -1.909, 14.848], [-5.258, -4.529, 14.985], [-3.086, 2.315, 14.946], [-6.102, -0.455, 14.962], [-1.527, 0.406, 15.471], [-4.552, -2.24, 15.536], [-2.197, 4.404, 15.759], [-5.297, 1.693, 15.776], [-4.56, 3.998, 16.393], [-1.508, 6.659, 16.574], [-3.766, -0.088, 16.705], [-0.637, 2.529, 16.604], [-2.218, -1.886, 17.428], [-5.208, -4.555, 17.476], [-3.03, 2.233, 17.372], [-6.122, -0.5, 17.384], [-5.216, 1.607, 18.415], [-2.204, 4.384, 18.382], [-4.538, -2.266, 18.16], [-1.491, 0.399, 18.039], [-4.535, 3.934, 19.07], [-1.469, 6.652, 19.118], [-3.669, -0.151, 19.323], [-0.636, 2.544, 19.15], [-6.1, -0.49, 19.831], [-2.979, 2.178, 19.826], [-5.217, -4.545, 19.948], [-2.122, -1.987, 20.042], [-5.263, 1.669, 20.953], [-2.113, 4.254, 20.939], [-4.554, -2.317, 20.737], [-1.404, 0.382, 20.659]]}}], "notes_on_the_results": {"notes": ["the search could add or remove atoms at the chemical potentials given, as if from a reservoir, and the interface energy includes what that gained; had the two crystals been their only source, with pure elements left over, the same cells would give 2.36 J/m², or less if those elements reacted in turn"]}, "run_times": ["structure search with the learned potential PET-MAD (184 atoms): 798 s on 16 vCPUs (AMD EPYC).", "r²SCAN relaxation in our DFT code (184 atoms): 191 s on 16 vCPUs (Intel Xeon).", "r²SCAN single point in our DFT code (184 atoms): 962 s on 16 vCPUs (Intel Xeon)."]}